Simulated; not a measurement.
{"formula": "Sm(CN2)Cl", "space_group": "P2_1/m", "property": "effective masses", "method": {"name": "r²SCAN without spin–orbit coupling or phonons, as the bare bands' conductivity masses, averaged over each edge's carriers at 300 K", "program": "Our DFT code and BoltzTraP2 26.3.1", "known_error": "We have no test with 4f electrons in the core, and in our tests against HSE06 with spin–orbit coupling, r²SCAN's mean masses were 8% off for the electrons of 12 semiconductors and 13% off for the holes of nine, which were mostly too light."}, "notes": ["A carrier's mass is the harmonic mean over directions.", "The distance to the next band is the least at one k-point, among the states within 0.1 eV of the edge.", "Real 4f levels, which are left out, can lie within the gap, and then take the place of a band edge.", "Coordinates of k are in the reciprocal axes of the conventional cell.", "The remaining notes are on the crystal's structure and ground state.", "Sm is calculated as trivalent, with its 4f electrons held in the core, so their moment and levels are left out. Its PAW file is pslibrary's, regenerated with an added f projector that was set by agreement with VASP.", "Sm's empty 4f level may really lie below the conduction band, and narrow the gap.", "The gap in r²SCAN is usually too narrow, unless a real 4f level lies inside it."], "structure": {"cell": {"a": 5.316, "b": 3.812, "c": 7.426, "beta": 99.06}, "sites": [["Sm", "2e", 0.1656, 0.25, 0.2351], ["C", "2e", 0.3504, 0.25, 0.8582], ["N", "2e", 0.1251, 0.25, 0.8829], ["N", "2e", 0.5713, 0.25, 0.8378], ["Cl", "2e", 0.7498, 0.25, 0.4636]], "relaxed_in": "r²SCAN", "starting_structure": "a calculated one, made by putting other elements into a structure from the Materials Project or the Crystallography Open Database and relaxing it with the learned potential PET-OMat"}, "values": {"electron_mass_mₑ": 1.4, "electron_masses_by_direction_mₑ": {"at 10° from a": 0.83, "along b": 2.0, "at 10° from the normal to the ab plane": 2.3}, "electron_density_of_states_mass_mₑ": 1.5, "effective_density_of_conduction_states_at_300_K_per_cm3": 4.6e+19, "conduction_bottom_at": "Γ", "distance_to_the_next_conduction_band_eV": 0.69, "hole_mass_mₑ": 3.0, "hole_masses_by_direction_mₑ": {"at 15° from a": 1.4, "along b": 5.8, "at 15° from the normal to the ab plane": 8.4}, "hole_density_of_states_mass_mₑ": 6.0, "effective_density_of_valence_states_at_300_K_per_cm3": 3.7e+20, "valence_top_at": "near k = (0.5, 0.1, 0)", "distance_to_the_next_valence_band_eV": 0.02}, "ground_state": {"method": "r²SCAN", "program": "our DFT code", "energy_above_hull_meV_per_atom": 0, "magnetic_order_without_4f_moments": "none"}, "run_times": {"this_property": ["Our DFT code, r²SCAN single point with band energies, 2 runs (10 atoms, 60 k-points): 10 s (bands at 1 k-point) and 12 s (bands at 102 k-points) on 4 vCPUs (Intel Xeon).", "Our DFT code, r²SCAN single point with band energies, 4 runs (10 atoms, 60 k-points): from 9 s (bands at 295 k-points) to 16 s (bands at 258 k-points) on 16 vCPUs (Intel Xeon), summing to 45 s.", "BoltzTraP2, band interpolation and Boltzmann transport (10 atoms, 3 bands, 615 irreducible k-points): 8 s on 4 vCPUs (AMD EPYC).", "Together these used 14 vCPU-minutes."]}}